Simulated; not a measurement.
{"formula": "VRhB3", "space_group": "Cmcm", "property": "Bader charges", "method": {"name": "r²SCAN, with Bader's analysis of the density", "program": "our DFT code", "known_error": "In our tests on over 100 crystals, our DFT code's and VASP's mean charges of an element differed by 0.01 e in the median, and by about 0.3 e at most, in perchlorates, where our DFT code's match a calculation with all the electrons."}, "notes": ["Sites are numbered by element in the order of the structure's list, and are given only where an element's atoms differ by 0.05 e or more.", "A Bader charge is not an oxidation state: in a salt it's usually smaller, and in an alloy it also counts how the atoms share the space.", "Our own script averages the atoms' charges, and gives any maximum of the density on a bond between two like atoms of a non-metal or metalloid to those atoms.", "Electrons between the atoms, as in an electride, count as an atom's unless the density has a maximum there."], "structure": {"cell": {"a": 3.128, "b": 18.052, "c": 3.046}, "sites": [["V", "4c", 0, 0.0709, 0.25], ["Rh", "4c", 0, 0.7993, 0.25], ["B", "4c", 0, 0.3811, 0.25], ["B", "4c", 0, 0.4764, 0.25], ["B", "4c", 0, 0.6729, 0.25]], "relaxed_in": "r²SCAN", "starting_structure": "a calculated one from the Open Quantum Materials Database"}, "values": {"mean_charges_e": {"V": 1.34, "Rh": -0.1, "B": -0.41}, "charges_of_unlike_sites_e": {"B1": -0.43, "B2": -0.66, "B3": -0.15}, "mean_basin_volumes_Å3": {"V": 8.2, "Rh": 12.8, "B": 7.3}}, "ground_state": {"method": "r²SCAN", "program": "our DFT code", "energy_above_hull_meV_per_atom": 48, "magnetic_order": "none"}, "run_times": {"this_property": ["Our DFT code, r²SCAN single point with Bader charges (10 atoms, 1,056 k-points): 38 s on 4 vCPUs (AMD EPYC)."]}}